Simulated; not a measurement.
{"material": "amorphous Sb₂₅Se₇₅", "nominal_atomic_percent": {"Sb": 25.0, "Se": 75.0}, "how_its_cells_were_made": "A learned potential (a NEP) made 4 melts of about 100 atoms. Molecular dynamics on the forces of r²SCAN+rVV10, by our DFT code at Γ and a low cutoff, cooled them from 1200 to 300 K at 14 K/ps, under 0.3 GPa. The same functional and build, without spin, then relaxed each glass's atoms and volume at 0 K. The load was chosen to bring six trial glasses near their measured densities when a learned potential cooled them. So fast a quench leaves more disorder than a real glass has, and keeps some of its melt's bonds. The composition may really crystallise or unmix.", "cell": "Number 4 of 4. One cell's values scatter about the glass's.", "atoms_in_the_cell": {"Sb": 26, "Se": 77}, "structure": {"method": "A quench on DFT's forces, last relaxed in r²SCAN+rVV10 by our DFT code.", "cubic_cell_side_angstrom": 14.777, "positions_angstrom": {"Sb": [[14.64, 9.98, 4.74], [5.21, 10.03, 12.78], [3.86, 0.38, 13.53], [5.14, 5.79, 8.78], [5.46, 3.86, 13.91], [12.39, 0.68, 10.99], [7.09, 12.09, 10.11], [12.5, 14.7, 0.25], [10.99, 14.38, 5.46], [9.51, 3.82, 1.46], [0.58, 9.33, 14.03], [11.91, 6.33, 3.25], [14.43, 5.53, 11.52], [0.7, 6.7, 6.19], [3.84, 2.28, 5.35], [5.72, 14.54, 7.3], [14.77, 14.19, 6.73], [0.32, 2.84, 14.64], [8.92, 6.4, 5.39], [1.67, 0.85, 10.34], [10.8, 2.97, 7.82], [3.25, 11.18, 2.93], [7.61, 6.83, 14.14], [8.56, 14.17, 14.75], [8.61, 7.74, 10.19], [5.21, 10.76, 6.1]], "Se": [[14.17, 11.64, 14.39], [13.6, 1.77, 1.73], [7.89, 1.98, 5.29], [5.62, 6.16, 12.63], [5.49, 14.12, 9.84], [8.24, 11.43, 3.03], [0.77, 9.76, 8.7], [0.82, 11.92, 3.29], [3.85, 7.78, 0.28], [5.79, 0.68, 2.6], [10.68, 6.02, 0.89], [3.25, 12.62, 6.31], [0.08, 5.4, 0.35], [11.86, 1.75, 13.31], [10.32, 12.29, 12.14], [3.04, 6.65, 10.11], [6.86, 1.4, 0.59], [10.33, 14.76, 1.74], [2.04, 8.77, 1.4], [2.97, 11.26, 13.52], [6.53, 12.22, 12.68], [2.79, 10.95, 9.14], [2.45, 3.07, 1.35], [12.93, 7.52, 5.94], [1.28, 5.19, 9.52], [4.76, 4.73, 4.89], [13.64, 8.05, 11.3], [8.96, 4.72, 8.52], [9.22, 13.62, 10.52], [2.05, 8.83, 5.41], [9.02, 9.52, 1.88], [7.1, 12.43, 6.8], [1.35, 2.15, 4.47], [0.64, 13.56, 9.23], [0.83, 6.21, 3.67], [12.23, 11.22, 11.25], [10.51, 2.31, 10.29], [9.04, 4.44, 13.53], [10.44, 4.42, 4.28], [7.43, 6.72, 3.28], [7.08, 12.43, 1.28], [8.13, 0.95, 7.4], [7.39, 8.71, 6.42], [2.94, 0.78, 1.21], [12.96, 4.53, 8.19], [13.46, 8.18, 0.85], [12.17, 6.72, 8.06], [3.9, 6.19, 6.48], [10.6, 9.22, 9.37], [7.14, 4.58, 2.37], [4.17, 13.35, 4.22], [2.93, 2.73, 7.73], [1.53, 5.85, 13.27], [12.53, 10.02, 1.95], [1.42, 14.64, 12.74], [8.45, 8.76, 12.6], [10.69, 10.44, 0.55], [7.44, 4.7, 6.7], [14.31, 2.31, 10.29], [13.09, 14.17, 3.93], [9.82, 10.95, 8.02], [3.68, 2.73, 12.47], [4.64, 9.66, 8.45], [7.68, 0.06, 3.87], [11.77, 7.33, 12.52], [13.9, 4.64, 3.34], [0.17, 2.05, 6.52], [11.96, 12.15, 4.56], [12.3, 14.47, 7.67], [14.22, 10.99, 7.2], [3.63, 12.48, 0.63], [7.51, 2.95, 12.52], [14.13, 12.33, 12.12], [9.38, 9.88, 5.97], [5.71, 9.26, 0.45], [4.98, 3.2, 8.86], [10.56, 6.14, 10.87]]}}, "density": {"method": "The volume that r²SCAN+rVV10 gave in our DFT code, after its own quench.", "known_error": "It wasn't checked against measurements of glasses with Sb or Te.", "g_per_cm3": 4.76}, "thermal_conductivity": {"method": "Calculated by the harmonic theory of Allen and Feldman, in r²SCAN+rVV10 without spin, by our plane-wave PAW DFT code. That relaxed the cell's atoms again at its volume, to 0.003 eV/Å, and found its force constants by perturbation theory, at 300 eV and Γ. They were interpolated to 4×4×4 wavevectors, with the long-ranged forces of the Born charges. A mode's diffusivity sums its couplings to the others by the heat flux, and we gave that sum's delta function a Gaussian's standard deviation of 0.31 meV, which is four spacings of the lower half of the modes. The modes have Bose–Einstein statistics, and the structure is frozen at every temperature. Anharmonicity, the long free paths of sound waves, any electrons' heat and a film's interfaces are left out.", "known_error": "It usually reads low, and it failed its check on changes. For about 35 chalcogenide glasses and films at room temperature, it gave a median of about 0.75 of the measured value, and 0.6 to 1.15 for eight in ten. Most bulk selenides read about 0.7, as did Ge₂Sb₂Te₅, the best-measured film, while one laboratory's films and two Te-rich glasses mostly read high. It followed the changes among bulk Ge–Ga–Se glasses, but among like tellurides it did worse than assuming none. Other temperatures are unchecked, and many such glasses soften or crystallise below 600 K. Those checks were on cells that learned potentials had cooled, and none has tested cells that DFT cooled.", "cautions": ["Some of these results are doubtful; see the notes after them."], "at_300_k_w_per_m_k": 0.148, "along_x_y_and_z_at_300_k_w_per_m_k": [0.159, 0.137, 0.148], "by_temperature_w_per_m_k": {"100 K": 0.137, "150 K": 0.144, "200 K": 0.146, "250 K": 0.147, "300 K": 0.148, "400 K": 0.149, "500 K": 0.149, "600 K": 0.149}, "notes_on_the_results": {"cautions": ["In this cell, some interpolated modes away from Γ are imaginary, and are left out."]}}, "dielectric_response": {"method": "Perturbation theory in r²SCAN+rVV10 by our DFT code, on one shifted k-point, with the ions' part from the harmonic modes at Γ. One soft mode can dominate that part in a cell.", "known_error": "These weren't checked against measurements, and defect levels in a quenched cell's gap can inflate them. In 99 chalcogenide cells the electronic constant was a median 6% above that of a method in VASP, and the static one 9%.", "electronic_dielectric_constant": 8.81, "static_dielectric_constant": 15.7, "mean_born_charges_e": {"Sb": 2.67, "Se": -0.9}}, "run_times": ["r²SCAN+rVV10 relaxation, perturbation theory with a field and Allen–Feldman sums in our DFT code (103 atoms): 3,350 s on 16 vCPUs (Intel Xeon)."]}